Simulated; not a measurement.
{"formula": "Li13P4N10Br3", "space_group": "Fm-3m", "property": "electric field gradients and quadrupole couplings", "method": {"name": "r²SCAN", "program": "dft", "known_error": "In our tests on 74 crystals, 83 quadrupole couplings of various elements lay typically 10% from the measured ones, and within 25% four times in five, though small ones can be far off."}, "notes": ["The gradients are for atoms at rest. Vzz is the tensor's principal value of largest size. A coupling is the size of eQVzz/h, for the isotope's tabulated quadrupole moment Q (Stone, IAEA, INDC(NDS)-0833, 2021). A site's number counts its element's sites in the structure's order.", "The remaining notes are on the crystal's structure and ground state.", "The gap in r²SCAN is typically 20 to 30% too narrow, by our tests."], "values": {"sites": {"Li1": {"Vzz_1e21_V_per_m2": 0.27, "asymmetry": 0.0, "isotope": "7Li", "quadrupole_coupling_size_MHz": 0.259, "highest_NQR_line_MHz": 0.129}, "Li2": {"Vzz_1e21_V_per_m2": -0.044, "asymmetry": 0.0, "isotope": "7Li", "quadrupole_coupling_size_MHz": 0.043, "highest_NQR_line_MHz": 0.021}, "Li3": {"Vzz_1e21_V_per_m2": 0.31, "asymmetry": 0.39, "isotope": "7Li", "quadrupole_coupling_size_MHz": 0.301, "highest_NQR_line_MHz": 0.154}, "P": {"Vzz_1e21_V_per_m2": -5.61, "asymmetry": 0.0}, "N1": {"Vzz_1e21_V_per_m2": 3.49, "asymmetry": 0.0, "isotope": "14N", "quadrupole_coupling_size_MHz": 1.72, "highest_NQR_line_MHz": 1.29}, "N2": {"Vzz_1e21_V_per_m2": 4.48, "asymmetry": 0.49, "isotope": "14N", "quadrupole_coupling_size_MHz": 2.21, "highest_NQR_line_MHz": 1.93}, "Br": {"Vzz_1e21_V_per_m2": -8.65, "asymmetry": 0.0, "Vzz_axis": "along ⟨100⟩ (towards a neighbouring Li)", "isotope": "79Br", "quadrupole_coupling_size_MHz": 64.6, "highest_NQR_line_MHz": 32.3}}}, "structure": {"cell": {"a": 13.992}, "sites": [["Li", "24e", 0.1417, 0, 0], ["Li", "32f", 0.3666, 0.3666, 0.3666], ["Li", "48h", 0, 0.1821, 0.1821], ["P", "32f", 0.1779, 0.1779, 0.1779], ["N", "32f", 0.1131, 0.1131, 0.1131], ["N", "48g", 0.1144, 0.25, 0.25], ["Br", "24e", 0.3154, 0, 0]], "relaxed_in": "r²SCAN", "starting_structure": "a measured one from the Crystallography Open Database"}, "ground_state": {"method": "r²SCAN", "program": "dft", "energy_above_hull_meV_per_atom": 0, "magnetic_order": "none"}, "notes_on_the_results": {"notes": ["Among the atoms of Br, Vzz lies along 3 different directions.", "By Löwdin's projections, Br's p orbital along the axis of Vzz holds 1.92 electrons, and the two across it 1.89 each on average. These counts move charge from anions to cations, so they compare only between sites with like neighbours, and to about 0.03 electron. In our tests an imbalance of under 0.2 electron followed the gradient poorly."]}, "run_times": {"this_property": ["r²SCAN single point with electric field gradients (60 atoms, 4×4×4 k-mesh): 9 s on 16 vCPUs (AMD EPYC).", "r²SCAN single point (60 atoms, 4×4×4 k-mesh): 18 s on 16 vCPUs (AMD EPYC).", "Together these used 7.2 vCPU-minutes."]}}